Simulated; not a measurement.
{"formula": "LiCo2F6", "space_group": "P4_2nm", "property": "relaxed structure and formation energy", "method": {"name": "r²SCAN+U (U = 2.3 eV on Co)", "program": "dft", "known_error": "On oxides and halides with a U in our tests, it missed measured formation enthalpies by 0.03 eV per atom and volumes by 1% on average. Its competing phases and elements may have used any of our builds. Put on one zero, their energies agreed within 0.13 meV per atom in nine of ten, but about one magnetic run in fifty ended in another state."}, "notes": ["A learned potential took the relaxation's first steps, and DFT finished it. No distortion of lower symmetry was looked for, except any that an order of spins or orbitals brings, so the crystal may be unstable against one.", "The hull is built from a list of measured and predicted phases of these elements, in the same method. Most of those were relaxed by a learned potential and then loosely by DFT, which in a few left the potential's cell as it was.", "The energies of the metals with a U, and of O₂, F₂ and Cl₂, each have a shift that is fitted to measured formation enthalpies.", "In our tests on fluorides of Cr and Co, the method favoured the metal's higher valence by about 0.2 eV per metal atom, which bears on the energy above the hull.", "A label such as Co1 counts that element's sites, in the structure's order.", "The formation energy is relative to bcc Li, Co's fitted energy and F₂'s fitted energy.", "In our tests on five chlorides and bromides, the gap in r²SCAN with a U was up to 1.5 eV too narrow. We have tested no fluoride, whose gap may be several eV too narrow.", "r²SCAN+U can choose the wrong magnetic order, or give one to a crystal that really has none.", "With a U, an order of the d orbitals can distort a crystal far more than it really does."], "caution": "Some of these results are doubtful; see the notes after them.", "structure": {"cell": {"a": 4.599, "c": 9.215}, "sites": [["Li", "2a", 0, 0, 0], ["Co", "2a", 0, 0, 0.331], ["Co", "2a", 0, 0, 0.6636], ["F", "4c", 0.1946, 0.1946, 0.1699], ["F", "4c", 0.1957, 0.1957, 0.4903], ["F", "4c", 0.2109, 0.2109, 0.8303]], "relaxed_in": "r²SCAN+U (U = 2.3 eV on Co)", "before_relaxation": {"source": "a guess, made by putting other elements into another crystal's structure, and relaxing or resizing it with learned potentials", "space_group": "P4_2/mnm", "cell": {"a": 4.565, "c": 9.03}, "sites": [["Li", "2a", 0, 0, 0], ["Co", "4e", 0, 0, 0.3325], ["F", "4f", 0.3033, 0.3033, 0], ["F", "8j", 0.2984, 0.2984, 0.3314]]}}, "values": {"formation_energy_eV_per_atom": -2.469, "energy_above_hull_meV_per_atom": 0, "band_gap_eV": 0.9, "gap_is_direct": false, "least_direct_gap_eV": 0.99, "density_g_per_cm3": 4.07, "volume_Å3_per_atom": 10.83, "magnetic_order": "antiferromagnetic", "kind_of_order_is_decided_in_this_method": true, "net_moment_μB_per_formula_unit": 0.0, "dimensions_of_bonding": 3, "is_polar": true, "nearest_neighbours_Å": {"Co–F": 1.88, "Li–F": 1.98}, "neighbours": {"Li": "6 F (2 at 1.98, 2 at 2.01 and 2 at 2.08 Å) [LiF₆ octahedron, angles 78 to 100°]", "Co1": "6 F (2 at 1.88, 2 at 1.94 and 2 at 1.95 Å) [CoF₆ octahedron, angles 81 to 99°]", "Co2": "6 F (2 at 1.99, 2 at 2.04 and 2 at 2.06 Å) [CoF₆ octahedron, angles 77 to 100°]", "F1": "2 Co at 1.95 and 1.99 Å and 1 Li at 2.01 Å", "F2": "2 Co at 1.94 and 2.04 Å and 1 Li at 1.98 Å", "F3": "2 Co at 1.88 and 2.06 Å and 1 Li at 2.08 Å"}, "shortest_distances_of_other_pairs_Å": {"Li–Co": 3.05, "Co–Co": 3.07}, "lowest_mixture_of_other_formulas": [{"formula": "LiCoF4", "space_group": "P2_1/c", "share_of_atoms": 0.667, "formation_energy_eV_per_atom": -2.517, "structure_is_from": "OQMD"}, {"formula": "CoF2", "space_group": "P4_2/mnm", "share_of_atoms": 0.333, "formation_energy_eV_per_atom": -2.363, "structure_is_from": "the Materials Project"}], "energy_above_that_mixture_meV_per_atom": -3}, "notes_on_the_results": {"notes": ["The crystal's relaxation began in space group P4_2/mnm with 18 atoms in the primitive cell, and didn't keep that symmetry.", "Through its 6 F, Li shares edges with 2 Co, and corners with 8 Co. Through its 6 F, each Co shares edges with 1 Li and 1 Co, and corners with 4 Li and 4 Co (Co–F–Co 132°).", "Another structure of this formula, one built by analogy in space group P321, lies 11 meV per atom above the crystal.", "Occupations of the d shells' natural orbitals, out of 1 for each spin, with U = 2.3 eV on Co: Co2, majority 1.00 × 3, 0.99 × 2 and minority 1.00, 0.99, 0.10, 0.08, 0.03; Co1, majority 1.00 × 3, 0.99 × 2 and minority 1.00, 0.31, 0.19, 0.13, 0.10.", "The electrons with a U may settle in several states, and this is the lowest that a search found in this cell. The orbitals with a U have less symmetry than the starting structure, and the atoms were free to follow.", "The band gap is indirect, from Γ to a point near k = (0.4, 0.4, 0.5). The least direct gap lies at M. Here k is in the reciprocal axes of the conventional cell."]}, "run_times": {"relaxation_and_ground_state": ["The learned potential PET-OMat, first guess at the structure, which DFT may not use (18 atoms): 8 s on 4 vCPUs (AMD EPYC).", "r²SCAN+U single point, 3 runs (18 atoms, spin-polarised): from 43 s (75 k-points) to 84 s (150 k-points, light settings) on 4 vCPUs (Intel Xeon), summing to 2.9 min.", "r²SCAN+U single point, 4 runs (spin-polarised, light settings): from 52 s to 2.7 min (both of those: 36 atoms, 72 k-points) on 16 vCPUs (Intel Xeon), summing to 5.7 min.", "r²SCAN+U search for the lowest filling of the orbitals, 3 runs (spin-polarised, light settings): from 66 s (36 atoms, 9 k-points) to 2.9 min (18 atoms, 18 k-points) on 4 vCPUs (Intel Xeon), summing to 6.6 min.", "r²SCAN+U relaxation, 13 runs (spin-polarised): from 24 s (18 atoms, 100 k-points, 9 steps) to 4.9 min (36 atoms, 75 k-points, 12 steps) on 16 vCPUs (Intel Xeon), summing to 17 min.", "r²SCAN+U single point, 19 runs: from 11 s (18 atoms, 100 k-points, light settings) to 56 s (18 atoms, 192 k-points, spin-polarised) on 4 vCPUs (Intel Xeon), summing to 9.4 min.", "r²SCAN+U single point, 26 runs (spin-polarised): from 10 s (18 atoms, 150 k-points, light settings) to 82 s (36 atoms, 100 k-points) on 16 vCPUs, summing to 15 min.", "r²SCAN+U single point with band energies, 2 runs (18 atoms, 192 k-points, spin-polarised): 24 s (bands at 22 k-points) and 56 s (bands at 105 k-points) on 16 vCPUs (Intel Xeon).", "Together these used 11 vCPU-hours."]}}